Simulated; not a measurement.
{"series": "Knocking atoms off bare Mo(110), then modified (added Br: 6 in the cell, or 7.2 per nm²), along the normal", "what_changes": "the kicked atoms", "about": "These values are gathered from the members' own records, and the series may have further members that aren't given here. A pair of members is compared in the methods that have both. The methods disagree on it if two put it in opposite orders, each by more than any stated margin, and it's otherwise too close to tell if one is within that margin. Signs are counted likewise. A percentage is null where the mean size is within the margin. Agreement between methods doesn't show that they're right.", "quantities": [{"quantity": "the least kick that takes it off, in eV", "methods_and_checks": ["Molecular dynamics in r²SCAN in VASP, on few k-points, with each threshold found to within 3%. Where surfaces are compared, each has one site, chosen for its few bonds to the host, and beside a foreign atom if any is. It needn't be the easiest site. A group's atoms all get the same velocity, and the threshold for a recoil of just one of them could be quite different. A sample was searched again in other functionals. Three thresholds in r²SCAN were checked against electron-beam damage. A threshold's largest part is the energy to free an atom, which was checked by 24 elements' cohesive energies, without zero-point or spin–orbit terms. In r²SCAN those are a mean of 0.36 eV (6%) off, and the differences between elements 0.51 eV (25%), of which 94% have the right sign. The three thresholds meet the marks that were set beforehand, but those differences miss theirs, of 20%, so a comparison between elemental solids is rough."], "members": [{"member": "Br from atom 61, with 3 bonds to Mo", "note": "Its own record lists doubts.", "r²SCAN": 3.98}, {"member": "MoBr from atom 52, with 13 bonds to Br and Mo", "note": "It probably has to squeeze past another atom.", "r²SCAN": 11.0}, {"member": "MoBr₂ from atom 48, with 14 bonds to Mo", "r²SCAN": 9.39}]}, {"quantity": "the frozen removal energy, in eV", "methods_and_checks": ["In VASP, on few k-points. The energy to take the kicked atoms far away with every atom frozen, theirs and the slab's, as single points on the r²SCAN structure. The slab and the free atoms are each neutral, and each the lowest that a few starting spins led to. The other methods start from r²SCAN's electronic states, and only rVV10 has long-range dispersion. Nothing relaxes, so it's more than a desorption energy. It can't be measured."], "members": [{"member": "Br from atom 61, with 3 bonds to Mo", "note": "Its own record lists doubts.", "r²SCAN": 3.74, "r²SCAN+rVV10": 4.0, "PBEsol": 4.01, "RPBE": 3.07}, {"member": "MoBr from atom 52, with 13 bonds to Br and Mo", "r²SCAN": 8.11, "r²SCAN+rVV10": 8.76, "PBEsol": 9.85, "RPBE": 7.21}, {"member": "MoBr₂ from atom 48, with 14 bonds to Mo", "r²SCAN": 9.48, "r²SCAN+rVV10": 10.33, "PBEsol": 11.02, "RPBE": 8.02}], "agreement": {"margin": 0.1, "all methods": {"on_each_member's_sign": {"agree": 3, "disagree": 0}, "on_each_pair's_order": {"agree": 3, "disagree": 0}}, "r²SCAN+rVV10 against r²SCAN": {"on_each_member's_sign": {"agree": 3, "disagree": 0}, "on_each_pair's_order": {"agree": 3, "disagree": 0}, "mean_difference": 0.587, "mean_absolute_difference_as_percent_of_the_mean_size": 8.3, "mean_absolute_difference_in_changes_between_members_as_percent_of_their_mean_size": 10.3}, "PBEsol against r²SCAN": {"on_each_member's_sign": {"agree": 3, "disagree": 0}, "on_each_pair's_order": {"agree": 3, "disagree": 0}, "mean_difference": 1.18, "mean_absolute_difference_as_percent_of_the_mean_size": 16.6, "mean_absolute_difference_in_changes_between_members_as_percent_of_their_mean_size": 25.6}, "RPBE against r²SCAN": {"on_each_member's_sign": {"agree": 3, "disagree": 0}, "on_each_pair's_order": {"agree": 3, "disagree": 0}, "mean_difference": -1.01, "mean_absolute_difference_as_percent_of_the_mean_size": 14.2, "mean_absolute_difference_in_changes_between_members_as_percent_of_their_mean_size": 13.8}}}]}